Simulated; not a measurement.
{"formula": "Sr2YbSbO6", "space_group": "P2_1/c", "property": "a calculation that gave no result", "of": {"calculation": "harmonic phonons", "settings": {"functional": "r2SCAN", "listed": true}}, "method": {"name": "harmonic phonons, for the crystal as relaxed in r²SCAN", "program": "dft"}, "notes": ["The remaining notes are on the crystal's structure and ground state.", "r²SCAN binds trivalent Yb too weakly, by about 0.6 eV for each Yb atom beyond its usual error, and divalent YbCl₂ by 0.4, in our tests against measurement. It also puts Yb's filled 4f levels too high, which narrows the gap of a compound of divalent Yb or closes it.", "Beside the open 4f shell of trivalent Ce, Eu or Yb, the gap in r²SCAN usually opens at the 4f levels, and was 4 to 8 times too narrow in our tests on five oxides.", "With spin–orbit coupling a gap in r²SCAN is usually too narrow, so it needn't be nearer the real one than the gap without.", "r²SCAN can choose the wrong magnetic order, or give one to a crystal that really has none."], "caution": "The crystal's structure or ground state is in some doubt; see the notes after the results.", "structure": {"cell": {"a": 5.793, "b": 5.814, "c": 10.016, "beta": 125.12}, "sites": [["Sr", "4e", 0.2572, 0.0294, 0.7505], ["Yb", "2a", 0, 0, 0], ["Sb", "2d", 0.5, 0, 0.5], ["O", "4e", 0.1911, 0.0179, 0.2631], ["O", "4e", 0.2668, 0.7055, 0.0365], ["O", "4e", 0.3372, 0.2285, 0.0396]], "relaxed_in": "r²SCAN", "starting_structure": "a calculated one from the Materials Project"}, "ground_state": {"method": "r²SCAN", "program": "dft", "energy_above_hull_meV_per_atom": 0, "magnetic_order": "ferromagnetic", "kind_of_order_is_decided_in_this_method": false}, "notes_on_the_results": {"notes": ["It was stopped before it finished.", "The remaining notes are on the crystal's structure and ground state.", "Learned potentials relaxed some other structures of this formula and put them higher, and DFT didn't calculate them, so one may still be lower.", "The magnetic order is undecided, since the lowest states are too close to rank with confidence."]}, "run_times": {"this_calculation": ["r²SCAN single point, 37 runs (20 atoms, 192 k-points, spin-polarised): 5.4 to 24 min each on 16 vCPUs (AMD EPYC), summing to 12 h.", "r²SCAN single point, 22 runs (40 atoms, 96 k-points, spin-polarised): 16 to 55 min each on 32 vCPUs, summing to 10 h.", "r²SCAN single point, with its SCF unconverged, 200 runs (spin-polarised): from 11 min (20 atoms, 192 k-points) to 63 min (40 atoms, 96 k-points) on 16 vCPUs (AMD EPYC), summing to 117 h.", "PBEsol+U single point (20 atoms, 36 k-points, spin-polarised): 1.9 min on 4 vCPUs (AMD EPYC).", "PBEsol+U single point (20 atoms, 36 k-points, spin-polarised): 50 s on 16 vCPUs (AMD EPYC).", "PBEsol+U search for the lowest filling of the orbitals (20 atoms, 8 k-points, spin-polarised, light settings): 3.2 min on 4 vCPUs (AMD EPYC).", "Together these used 2380 vCPU-hours."]}}